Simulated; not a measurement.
{"material": "amorphous Er₀.₆Al₀.₄O₁.₀₉N₀.₂₇ on GaN", "family": "amorphous insulators on GaN and silicon carbide", "design": {"channel": "GaN", "host": "Er", "guest": "Al", "share": 0.4, "nitrogen": 0.2}, "what": "one periodic stack of amorphous Er₀.₆Al₀.₄O₁.₀₉N₀.₂₇ and GaN(0001), with two interfaces", "formula": "Al20Er30Ga120H18N136O60", "method": "Quenched from the melt with the learned potential PET-MAD, and partly relaxed in r²SCAN (our DFT code) with the channel's inner planes held. The barriers use this stack's line-up, HSE06 edges for the channel, and dielectric-dependent PBE0 edges for the vibrating glass. The channel is two mirrored halves, whose backs are capped with hydrogen and face each other across a gap.", "check_against_measurements": {"summary": "Barriers for holes were compared with 18 photoemission values from three groups, mostly of simple oxides on GaN. A change of insulator within one group's values was 0.63 eV off, against 1.03 eV for predicting no change, but among the metal oxides alone it was hardly better than predicting no change. Barriers for electrons failed the same check (1.6 eV off, no better than no change), and oxynitrides, the interface's own dipole and the other properties are unchecked.", "properties": {"barrier for holes": {"bar": "missed, with an error in a change of 0.63 eV, where 0.5 was allowed and predicting no change gives 1.03", "least_change_taken_as_resolved": "0.65 eV"}}, "failed": {"barrier for electrons": "an error in a change of 1.63 eV, against a bar of 0.50 and 1.60 for predicting no change"}}, "known_limit": "Against 12 measured cases on GaN and SiC, ten of this method's conduction edges were within about 0.8 eV, as often high as low. MgO's was about 3 eV too low, and that of an oxide of Al and Ti 1.5 eV too high. So a change in the barrier for electrons between insulators was no better than predicting none. Where our DFT code holds a lanthanide's 4f shell in the core, it uses pslibrary's PAW files with an added f projector. That projector was set by agreement with VASP, so a repeat in VASP isn't wholly independent.", "caveats": ["The learned potential treated Er as Y. DFT has Er with its 4f shell in the core, so the edges leave out any 4f levels.", "By our own rule, a cell is partly crystallised if its cations' strongest Bragg peak is over half a perfect crystal's. Glassy ones have 0.15 to 0.4 of it, and some lie between.", "The hybrid's gaps of these glasses can miss those of real films by about 2 eV either way. Silica's is 9.9 eV against a measured 8.9 (Afanas'ev and Stesmans, 2000), and MgO's barriers on GaN are 2.3 eV for holes and 0.1 for electrons, against a measured 1.2 and 2.8 (Supardan and colleagues, 2019)."], "quench_ps": 13.8, "partly_crystallised": false, "strongest_bragg_peak_of_the_cations": 0.216, "barriers_ev": {"electrons": 1.184, "holes": 0.268}, "r2scan_gap_at_one_k_point_ev": 1.732, "largest_force_left_ev_angstrom": 0.045, "structure_from_learned_potential": {"lattice_angstrom": [[9.567, 5.524, 0.0], [-9.567, 5.524, 0.0], [0.0, 0.0, 48.009]], "sites_fractional": [["Ga", 0.002, 0.5023, 0.5842], ["Ga", 0.168, 0.8324, 0.5807], ["Ga", 0.0002, 0.9994, 0.5837], ["Ga", 0.1736, 0.3346, 0.5858], ["Ga", 0.3326, 0.6643, 0.589], ["Ga", 0.3412, 0.1669, 0.5846], ["Ga", 0.5054, 0.4982, 0.585], ["Ga", 0.6668, 0.8265, 0.5856], ["Ga", 0.5035, 0.9972, 0.5841], ["Ga", 0.6695, 0.3352, 0.5825], ["Ga", 0.8379, 0.6711, 0.5831], ["Ga", 0.8404, 0.1675, 0.5847], ["N", 0.1694, 0.6642, 0.5709], ["N", 0.3388, 0.0009, 0.5706], ["N", 0.1722, 0.1676, 0.5717], ["N", 0.3392, 0.5014, 0.5727], ["N", 0.5006, 0.8285, 0.5723], ["N", 0.503, 0.3336, 0.5705], ["N", 0.6675, 0.6635, 0.5706], ["N", 0.8308, 0.9977, 0.5712], ["N", 0.6715, 0.1673, 0.5719], ["N", 0.836, 0.5014, 0.5703], ["N", 0.0022, 0.8351, 0.569], ["N", 0.0059, 0.3351, 0.5721], ["Ga", 0.1676, 0.6655, 0.5304], ["Ga", 0.3345, 0.0009, 0.53], ["Ga", 0.1675, 0.1671, 0.5308], ["Ga", 0.3342, 0.5008, 0.5314], ["Ga", 0.4996, 0.8316, 0.5313], ["Ga", 0.5, 0.3338, 0.53], ["Ga", 0.6664, 0.6663, 0.5302], ["Ga", 0.8324, 0.9992, 0.5305], ["Ga", 0.6674, 0.1664, 0.5305], ["Ga", 0.8342, 0.5006, 0.5299], ["Ga", 0.9998, 0.8336, 0.5293], ["Ga", 0.0011, 0.3336, 0.5308], ["N", 0.0, 0.5, 0.517], ["N", 0.1667, 0.8333, 0.517], ["N", 0.0, 0.0, 0.517], ["N", 0.1667, 0.3333, 0.517], ["N", 0.3333, 0.6667, 0.517], ["N", 0.3333, 0.1667, 0.517], ["N", 0.5, 0.5, 0.517], ["N", 0.6667, 0.8333, 0.517], ["N", 0.5, 0.0, 0.517], ["N", 0.6667, 0.3333, 0.517], ["N", 0.8333, 0.6667, 0.517], ["N", 0.8333, 0.1667, 0.517], ["Ga", 0.0, 0.5, 0.4762], ["Ga", 0.1667, 0.8333, 0.4762], ["Ga", 0.0, 0.0, 0.4762], ["Ga", 0.1667, 0.3333, 0.4762], ["Ga", 0.3333, 0.6667, 0.4762], ["Ga", 0.3333, 0.1667, 0.4762], ["Ga", 0.5, 0.5, 0.4762], ["Ga", 0.6667, 0.8333, 0.4762], ["Ga", 0.5, 0.0, 0.4762], ["Ga", 0.6667, 0.3333, 0.4762], ["Ga", 0.8333, 0.6667, 0.4762], ["Ga", 0.8333, 0.1667, 0.4762], ["N", 0.1667, 0.6667, 0.4629], ["N", 0.3333, 1.0, 0.4629], ["N", 0.1667, 0.1667, 0.4629], ["N", 0.3333, 0.5, 0.4629], ["N", 0.5, 0.8333, 0.4629], ["N", 0.5, 0.3333, 0.4629], ["N", 0.6667, 0.6667, 0.4629], ["N", 0.8333, 1.0, 0.4629], ["N", 0.6667, 0.1667, 0.4629], ["N", 0.8333, 0.5, 0.4629], ["N", 0.0, 0.8333, 0.4629], ["N", 1.0, 0.3333, 0.4629], ["Ga", 0.1667, 0.6667, 0.4221], ["Ga", 0.3333, 1.0, 0.4221], ["Ga", 0.1667, 0.1667, 0.4221], ["Ga", 0.3333, 0.5, 0.4221], ["Ga", 0.5, 0.8333, 0.4221], ["Ga", 0.5, 0.3333, 0.4221], ["Ga", 0.6667, 0.6667, 0.4221], ["Ga", 0.8333, 1.0, 0.4221], ["Ga", 0.6667, 0.1667, 0.4221], ["Ga", 0.8333, 0.5, 0.4221], ["Ga", 0.0, 0.8333, 0.4221], ["Ga", 1.0, 0.3333, 0.4221], ["N", 0.0, 0.5, 0.4088], ["N", 0.1667, 0.8333, 0.4088], ["N", 0.0, 0.0, 0.4088], ["N", 0.1667, 0.3333, 0.4088], ["N", 0.3333, 0.6667, 0.4088], ["N", 0.3333, 0.1667, 0.4088], ["N", 0.5, 0.5, 0.4088], ["N", 0.6667, 0.8333, 0.4088], ["N", 0.5, 0.0, 0.4088], ["N", 0.6667, 0.3333, 0.4088], ["N", 0.8333, 0.6667, 0.4088], ["N", 0.8333, 0.1667, 0.4088], ["Ga", 0.0, 0.5, 0.368], ["Ga", 0.1667, 0.8333, 0.368], ["Ga", 0.0, 0.0, 0.368], ["Ga", 0.1667, 0.3333, 0.368], ["Ga", 0.3333, 0.6667, 0.368], ["Ga", 0.3333, 0.1667, 0.368], ["Ga", 0.5, 0.5, 0.368], ["Ga", 0.6667, 0.8333, 0.368], ["Ga", 0.5, 0.0, 0.368], ["Ga", 0.6667, 0.3333, 0.368], ["Ga", 0.8333, 0.6667, 0.368], ["Ga", 0.8333, 0.1667, 0.368], ["N", 0.1667, 0.6667, 0.3547], ["N", 0.3333, 1.0, 0.3547], ["N", 0.1667, 0.1667, 0.3547], ["N", 0.3333, 0.5, 0.3547], ["N", 0.5, 0.8333, 0.3547], ["N", 0.5, 0.3333, 0.3547], ["N", 0.6667, 0.6667, 0.3547], ["N", 0.8333, 1.0, 0.3547], ["N", 0.6667, 0.1667, 0.3547], ["N", 0.8333, 0.5, 0.3547], ["N", 0.0, 0.8333, 0.3547], ["N", 1.0, 0.3333, 0.3547], ["H", 0.3333, 1.0, 0.3335], ["H", 0.1667, 0.1667, 0.3335], ["H", 0.3333, 0.5, 0.3335], ["H", 0.5, 0.8333, 0.3335], ["H", 0.6667, 0.6667, 0.3335], ["H", 0.6667, 0.1667, 0.3335], ["H", 0.8333, 0.5, 0.3335], ["H", 0.0, 0.8333, 0.3335], ["H", 1.0, 0.3333, 0.3335], ["Ga", 0.0074, 0.5055, 0.9995], ["Ga", 0.1653, 0.8344, 0.0008], ["Ga", 0.9956, 0.0031, 0.0043], ["Ga", 0.1791, 0.3399, 0.998], ["Ga", 0.3426, 0.6791, 0.0019], ["Ga", 0.3404, 0.1677, 0.9973], ["Ga", 0.5156, 0.5033, 0.0013], ["Ga", 0.6693, 0.8407, 0.9974], ["Ga", 0.5042, 0.0087, 0.0022], ["Ga", 0.6692, 0.3588, 0.0019], ["Ga", 0.8144, 0.6522, 0.9995], ["Ga", 0.8324, 0.1846, 0.9956], ["N", 0.1697, 0.6714, 0.0138], ["N", 0.3312, 0.0008, 0.0141], ["N", 0.1691, 0.1668, 0.0118], ["N", 0.3442, 0.5082, 0.0126], ["N", 0.5099, 0.844, 0.0141], ["N", 0.4916, 0.3291, 0.0154], ["N", 0.6685, 0.6805, 0.0149], ["N", 0.8326, 0.0125, 0.011], ["N", 0.6701, 0.1839, 0.013], ["N", 0.8456, 0.5077, 0.0148], ["N", 0.9905, 0.8298, 0.0113], ["N", 0.0083, 0.3372, 0.0117], ["Ga", 0.1665, 0.6667, 0.0543], ["Ga", 0.3333, 0.0008, 0.0542], ["Ga", 0.169, 0.1683, 0.0538], ["Ga", 0.335, 0.5009, 0.0537], ["Ga", 0.502, 0.8345, 0.0543], ["Ga", 0.4984, 0.3319, 0.0551], ["Ga", 0.6668, 0.6689, 0.0546], ["Ga", 0.8309, 0.0014, 0.0535], ["Ga", 0.668, 0.1695, 0.0537], ["Ga", 0.8354, 0.5008, 0.0548], ["Ga", 0.9984, 0.8315, 0.0539], ["Ga", 0.0009, 0.3333, 0.0528], ["N", 0.0, 0.5, 0.0674], ["N", 0.1667, 0.8333, 0.0674], ["N", 0.0, 0.0, 0.0674], ["N", 0.1667, 0.3333, 0.0674], ["N", 0.3333, 0.6667, 0.0674], ["N", 0.3333, 0.1667, 0.0674], ["N", 0.5, 0.5, 0.0674], ["N", 0.6667, 0.8333, 0.0674], ["N", 0.5, 0.0, 0.0674], ["N", 0.6667, 0.3333, 0.0674], ["N", 0.8333, 0.6667, 0.0674], ["N", 0.8333, 0.1667, 0.0674], ["Ga", 0.0, 0.5, 0.1082], ["Ga", 0.1667, 0.8333, 0.1082], ["Ga", 0.0, 0.0, 0.1082], ["Ga", 0.1667, 0.3333, 0.1082], ["Ga", 0.3333, 0.6667, 0.1082], ["Ga", 0.3333, 0.1667, 0.1082], ["Ga", 0.5, 0.5, 0.1082], ["Ga", 0.6667, 0.8333, 0.1082], ["Ga", 0.5, 0.0, 0.1082], ["Ga", 0.6667, 0.3333, 0.1082], ["Ga", 0.8333, 0.6667, 0.1082], ["Ga", 0.8333, 0.1667, 0.1082], ["N", 0.1667, 0.6667, 0.1215], ["N", 0.3333, 1.0, 0.1215], ["N", 0.1667, 0.1667, 0.1215], ["N", 0.3333, 0.5, 0.1215], ["N", 0.5, 0.8333, 0.1215], ["N", 0.5, 0.3333, 0.1215], ["N", 0.6667, 0.6667, 0.1215], ["N", 0.8333, 1.0, 0.1215], ["N", 0.6667, 0.1667, 0.1215], ["N", 0.8333, 0.5, 0.1215], ["N", 0.0, 0.8333, 0.1215], ["N", 1.0, 0.3333, 0.1215], ["Ga", 0.1667, 0.6667, 0.1623], ["Ga", 0.3333, 1.0, 0.1623], ["Ga", 0.1667, 0.1667, 0.1623], ["Ga", 0.3333, 0.5, 0.1623], ["Ga", 0.5, 0.8333, 0.1623], ["Ga", 0.5, 0.3333, 0.1623], ["Ga", 0.6667, 0.6667, 0.1623], ["Ga", 0.8333, 1.0, 0.1623], ["Ga", 0.6667, 0.1667, 0.1623], ["Ga", 0.8333, 0.5, 0.1623], ["Ga", 0.0, 0.8333, 0.1623], ["Ga", 1.0, 0.3333, 0.1623], ["N", 0.0, 0.5, 0.1756], ["N", 0.1667, 0.8333, 0.1756], ["N", 0.0, 0.0, 0.1756], ["N", 0.1667, 0.3333, 0.1756], ["N", 0.3333, 0.6667, 0.1756], ["N", 0.3333, 0.1667, 0.1756], ["N", 0.5, 0.5, 0.1756], ["N", 0.6667, 0.8333, 0.1756], ["N", 0.5, 0.0, 0.1756], ["N", 0.6667, 0.3333, 0.1756], ["N", 0.8333, 0.6667, 0.1756], ["N", 0.8333, 0.1667, 0.1756], ["Ga", 0.0, 0.5, 0.2164], ["Ga", 0.1667, 0.8333, 0.2164], ["Ga", 0.0, 0.0, 0.2164], ["Ga", 0.1667, 0.3333, 0.2164], ["Ga", 0.3333, 0.6667, 0.2164], ["Ga", 0.3333, 0.1667, 0.2164], ["Ga", 0.5, 0.5, 0.2164], ["Ga", 0.6667, 0.8333, 0.2164], ["Ga", 0.5, 0.0, 0.2164], ["Ga", 0.6667, 0.3333, 0.2164], ["Ga", 0.8333, 0.6667, 0.2164], ["Ga", 0.8333, 0.1667, 0.2164], ["N", 0.1667, 0.6667, 0.2297], ["N", 0.3333, 1.0, 0.2297], ["N", 0.1667, 0.1667, 0.2297], ["N", 0.3333, 0.5, 0.2297], ["N", 0.5, 0.8333, 0.2297], ["N", 0.5, 0.3333, 0.2297], ["N", 0.6667, 0.6667, 0.2297], ["N", 0.8333, 1.0, 0.2297], ["N", 0.6667, 0.1667, 0.2297], ["N", 0.8333, 0.5, 0.2297], ["N", 0.0, 0.8333, 0.2297], ["N", 1.0, 0.3333, 0.2297], ["H", 0.3333, 1.0, 0.251], ["H", 0.1667, 0.1667, 0.251], ["H", 0.3333, 0.5, 0.251], ["H", 0.5, 0.8333, 0.251], ["H", 0.6667, 0.6667, 0.251], ["H", 0.6667, 0.1667, 0.251], ["H", 0.8333, 0.5, 0.251], ["H", 0.0, 0.8333, 0.251], ["H", 1.0, 0.3333, 0.251], ["O", 0.1833, 0.3331, 0.6248], ["O", 0.2069, 0.4743, 0.6841], ["O", 0.2987, 0.667, 0.7471], ["O", 0.412, 0.4674, 0.7241], ["N", 0.6253, 0.7782, 0.8567], ["Al", 0.8261, 0.5077, 0.6349], ["O", 0.7366, 0.5232, 0.6647], ["O", 0.3094, 0.8932, 0.6898], ["O", 0.7839, 0.3695, 0.9144], ["O", 0.8713, 0.4961, 0.8119], ["O", 0.0754, 0.8962, 0.6667], ["Al", 0.9959, 0.966, 0.7394], ["N", 0.993, 0.9854, 0.6223], ["O", 0.0919, 0.0945, 0.766], ["Al", 0.7299, 0.3969, 0.6897], ["O", 0.2201, 0.345, 0.7905], ["Er", 0.6693, 0.1693, 0.646], ["Al", 0.7687, 0.8361, 0.7638], ["Er", 0.8271, 0.035, 0.9333], ["O", 0.4153, 0.5496, 0.917], ["Al", 0.499, 0.3202, 0.6466], ["O", 0.0601, 0.204, 0.8357], ["O", 0.6903, 0.0972, 0.829], ["O", 0.5089, 0.0174, 0.9647], ["N", 0.7566, 0.6516, 0.9018], ["O", 0.0394, 0.6657, 0.8625], ["O", 0.5037, 0.1505, 0.8589], ["O", 0.2882, 0.8977, 0.7831], ["Al", 0.8745, 0.4058, 0.7811], ["Er", 0.2326, 0.3009, 0.7046], ["O", 0.7342, 0.435, 0.8618], ["O", 0.1472, 0.0037, 0.7201], ["Er", 0.33, 0.3069, 0.9246], ["Al", 0.1993, 0.7591, 0.8777], ["O", 0.5253, 0.051, 0.9094], ["Er", 0.6076, 0.3903, 0.8126], ["Er", 0.1172, 0.4348, 0.8175], ["O", 0.693, 0.8337, 0.9584], ["O", 0.6056, 0.6688, 0.673], ["Al", 0.8997, 0.6262, 0.7356], ["O", 0.8508, 0.1697, 0.6244], ["O", 0.6723, 0.3508, 0.6221], ["O", 0.6927, 0.0346, 0.6772], ["Er", 0.4092, 0.6609, 0.8767], ["Er", 0.2216, 0.5324, 0.9396], ["N", 0.0281, 0.0267, 0.9357], ["O", 0.7739, 0.9036, 0.7976], ["O", 0.2388, 0.9224, 0.897], ["Er", 0.5872, 0.2145, 0.9415], ["Er", 0.293, 0.2906, 0.8379], ["Er", 0.0822, 0.9916, 0.8916], ["Al", 0.0091, 0.8352, 0.633], ["Al", 0.1637, 0.0141, 0.953], ["Al", 0.1401, 0.8686, 0.6978], ["O", 0.041, 0.3677, 0.9179], ["Er", 0.7254, 0.2134, 0.8697], ["O", 0.1611, 0.8585, 0.9621], ["O", 0.963, 0.5298, 0.7548], ["O", 0.5463, 0.4308, 0.772], ["Al", 0.7573, 0.7517, 0.8727], ["O", 0.6887, 0.2969, 0.777], ["N", 0.8725, 0.7754, 0.7441], ["Al", 0.6844, 0.6467, 0.6417], ["O", 0.947, 0.3776, 0.8537], ["O", 0.2532, 0.4719, 0.855], ["O", 0.2574, 0.6907, 0.9056], ["Al", 0.3427, 0.7719, 0.7771], ["N", 0.8077, 0.2006, 0.9567], ["O", 0.3435, 0.714, 0.9645], ["O", 0.9667, 0.4889, 0.623], ["Al", 0.0668, 0.244, 0.7694], ["Er", 0.1748, 0.1446, 0.6447], ["Er", 0.3834, 0.5403, 0.6529], ["O", 0.0848, 0.3153, 0.7345], ["O", 0.9166, 0.8911, 0.8615], ["Er", 0.5003, 0.0746, 0.7074], ["O", 0.3931, 0.183, 0.8102], ["Er", 0.0346, 0.3745, 0.6508], ["N", 0.3439, 0.1561, 0.957], ["O", 0.5948, 0.7063, 0.7601], ["N", 0.6619, 0.5039, 0.9737], ["Er", 0.8549, 0.1699, 0.708], ["O", 0.518, 0.8952, 0.7894], ["N", 0.3127, 0.6572, 0.628], ["O", 0.8466, 0.0004, 0.7429], ["O", 0.0169, 0.5075, 0.9609], ["O", 0.845, 0.1069, 0.8858], ["N", 0.8713, 0.3541, 0.6824], ["Er", 0.6296, 0.6186, 0.7163], ["Er", 0.6248, 0.6243, 0.9377], ["Er", 0.4508, 0.0019, 0.822], ["O", 0.676, 0.1203, 0.7342], ["Er", 0.3938, 0.5111, 0.7671], ["O", 0.3704, 0.1859, 0.6233], ["Al", 0.7106, 0.4689, 0.8978], ["O", 0.0439, 0.6966, 0.7113], ["N", 0.9391, 0.2824, 0.7858], ["Er", 0.3204, 0.8435, 0.6442], ["Er", 0.722, 0.0883, 0.7767], ["O", 0.5051, 0.9966, 0.6228], ["N", 0.8475, 0.6744, 0.6229], ["Er", 0.8198, 0.9833, 0.6475], ["O", 0.6737, 0.7951, 0.6241], ["Al", 0.9097, 0.367, 0.9382], ["Al", 0.413, 0.0073, 0.8807], ["Er", 0.1222, 0.5448, 0.7212], ["Er", 0.8456, 0.02, 0.8386], ["N", 0.5617, 0.2413, 0.6754], ["Al", 0.6053, 0.3453, 0.7496], ["O", 0.5311, 0.4929, 0.626], ["O", 0.5484, 0.372, 0.9159], ["Er", 0.5574, 0.7285, 0.8133], ["O", 0.4951, 0.4974, 0.823], ["N", 0.3654, 0.8508, 0.858], ["O", 0.0201, 0.1648, 0.6758], ["O", 0.235, 0.3653, 0.9612], ["N", 0.722, 0.4762, 0.7234], ["O", 0.3218, 0.6346, 0.801], ["Al", 0.9091, 0.514, 0.848], ["O", 0.1564, 0.8353, 0.619], ["Er", 0.3441, 0.875, 0.9389], ["Er", 0.289, 0.0852, 0.7704], ["Er", 0.0674, 0.2967, 0.8788], ["O", 0.3602, 0.3266, 0.6677], ["O", 0.4525, 0.1864, 0.7396], ["N", 0.2239, 0.2139, 0.8836]]}, "structure_after_r2scan": {"lattice_angstrom": [[9.567, 5.524, 0.0], [-9.567, 5.524, 0.0], [0.0, 0.0, 48.009]], "sites_fractional": [["Ga", 0.9989, 0.4994, 0.5852], ["Ga", 0.1649, 0.83, 0.582], ["Ga", 0.9985, 0.9962, 0.5843], ["Ga", 0.1705, 0.3325, 0.5861], ["Ga", 0.3306, 0.6623, 0.589], ["Ga", 0.3391, 0.1657, 0.5853], ["Ga", 0.5014, 0.4951, 0.5851], ["Ga", 0.6647, 0.8238, 0.5862], ["Ga", 0.4998, 0.9938, 0.5843], ["Ga", 0.666, 0.3302, 0.5827], ["Ga", 0.834, 0.6663, 0.5846], ["Ga", 0.8366, 0.1639, 0.585], ["N", 0.1661, 0.6622, 0.5714], ["N", 0.3351, 0.9985, 0.5711], ["N", 0.17, 0.1659, 0.572], ["N", 0.3358, 0.4985, 0.5726], ["N", 0.4996, 0.8267, 0.5723], ["N", 0.5007, 0.3312, 0.5706], ["N", 0.6658, 0.6611, 0.5712], ["N", 0.8293, 0.9951, 0.5716], ["N", 0.6684, 0.1631, 0.5717], ["N", 0.8331, 0.4984, 0.5709], ["N", 0.9985, 0.8302, 0.5698], ["N", 0.0026, 0.3325, 0.5725], ["Ga", 0.1671, 0.6655, 0.5308], ["Ga", 0.3338, 0.0005, 0.5304], ["Ga", 0.1674, 0.167, 0.5311], ["Ga", 0.3337, 0.5004, 0.5315], ["Ga", 0.4997, 0.8314, 0.5314], ["Ga", 0.4996, 0.3334, 0.5302], ["Ga", 0.6666, 0.6661, 0.5306], ["Ga", 0.8321, 0.9988, 0.5308], ["Ga", 0.667, 0.1658, 0.5306], ["Ga", 0.834, 0.5007, 0.5304], ["Ga", 0.9994, 0.8328, 0.5299], ["Ga", 0.0008, 0.3335, 0.531], ["N", 0.0, 0.5, 0.517], ["N", 0.1667, 0.8333, 0.517], ["N", 0.0, 0.0, 0.517], ["N", 0.1667, 0.3333, 0.517], ["N", 0.3333, 0.6667, 0.517], ["N", 0.3333, 0.1667, 0.517], ["N", 0.5, 0.5, 0.517], ["N", 0.6667, 0.8333, 0.517], ["N", 0.5, 0.0, 0.517], ["N", 0.6667, 0.3333, 0.517], ["N", 0.8333, 0.6667, 0.517], ["N", 0.8333, 0.1667, 0.517], ["Ga", 0.0, 0.5, 0.4762], ["Ga", 0.1667, 0.8333, 0.4762], ["Ga", 0.0, 0.0, 0.4762], ["Ga", 0.1667, 0.3333, 0.4762], ["Ga", 0.3333, 0.6667, 0.4762], ["Ga", 0.3333, 0.1667, 0.4762], ["Ga", 0.5, 0.5, 0.4762], ["Ga", 0.6667, 0.8333, 0.4762], ["Ga", 0.5, 0.0, 0.4762], ["Ga", 0.6667, 0.3333, 0.4762], ["Ga", 0.8333, 0.6667, 0.4762], ["Ga", 0.8333, 0.1667, 0.4762], ["N", 0.1667, 0.6667, 0.4629], ["N", 0.3333, 1.0, 0.4629], ["N", 0.1667, 0.1667, 0.4629], ["N", 0.3333, 0.5, 0.4629], ["N", 0.5, 0.8333, 0.4629], ["N", 0.5, 0.3333, 0.4629], ["N", 0.6667, 0.6667, 0.4629], ["N", 0.8333, 1.0, 0.4629], ["N", 0.6667, 0.1667, 0.4629], ["N", 0.8333, 0.5, 0.4629], ["N", 0.0, 0.8333, 0.4629], ["N", 1.0, 0.3333, 0.4629], ["Ga", 0.1667, 0.6667, 0.4221], ["Ga", 0.3333, 1.0, 0.4221], ["Ga", 0.1667, 0.1667, 0.4221], ["Ga", 0.3333, 0.5, 0.4221], ["Ga", 0.5, 0.8333, 0.4221], ["Ga", 0.5, 0.3333, 0.4221], ["Ga", 0.6667, 0.6667, 0.4221], ["Ga", 0.8333, 1.0, 0.4221], ["Ga", 0.6667, 0.1667, 0.4221], ["Ga", 0.8333, 0.5, 0.4221], ["Ga", 0.0, 0.8333, 0.4221], ["Ga", 1.0, 0.3333, 0.4221], ["N", 0.0, 0.5, 0.4088], ["N", 0.1667, 0.8333, 0.4088], ["N", 0.0, 0.0, 0.4088], ["N", 0.1667, 0.3333, 0.4088], ["N", 0.3333, 0.6667, 0.4088], ["N", 0.3333, 0.1667, 0.4088], ["N", 0.5, 0.5, 0.4088], ["N", 0.6667, 0.8333, 0.4088], ["N", 0.5, 0.0, 0.4088], ["N", 0.6667, 0.3333, 0.4088], ["N", 0.8333, 0.6667, 0.4088], ["N", 0.8333, 0.1667, 0.4088], ["Ga", 0.0, 0.5, 0.368], ["Ga", 0.1667, 0.8333, 0.368], ["Ga", 0.0, 0.0, 0.368], ["Ga", 0.1667, 0.3333, 0.368], ["Ga", 0.3333, 0.6667, 0.368], ["Ga", 0.3333, 0.1667, 0.368], ["Ga", 0.5, 0.5, 0.368], ["Ga", 0.6667, 0.8333, 0.368], ["Ga", 0.5, 0.0, 0.368], ["Ga", 0.6667, 0.3333, 0.368], ["Ga", 0.8333, 0.6667, 0.368], ["Ga", 0.8333, 0.1667, 0.368], ["N", 0.1667, 0.6667, 0.3547], ["N", 0.3333, 1.0, 0.3547], ["N", 0.1667, 0.1667, 0.3547], ["N", 0.3333, 0.5, 0.3547], ["N", 0.5, 0.8333, 0.3547], ["N", 0.5, 0.3333, 0.3547], ["N", 0.6667, 0.6667, 0.3547], ["N", 0.8333, 1.0, 0.3547], ["N", 0.6667, 0.1667, 0.3547], ["N", 0.8333, 0.5, 0.3547], ["N", 0.0, 0.8333, 0.3547], ["N", 1.0, 0.3333, 0.3547], ["H", 0.3333, 1.0, 0.3335], ["H", 0.1667, 0.1667, 0.3335], ["H", 0.3333, 0.5, 0.3335], ["H", 0.5, 0.8333, 0.3335], ["H", 0.6667, 0.6667, 0.3335], ["H", 0.6667, 0.1667, 0.3335], ["H", 0.8333, 0.5, 0.3335], ["H", 0.0, 0.8333, 0.3335], ["H", 1.0, 0.3333, 0.3335], ["Ga", 0.003, 0.5013, 0.9988], ["Ga", 0.1629, 0.8322, 0.0004], ["Ga", 0.9933, 0.0009, 0.0038], ["Ga", 0.1758, 0.3374, 0.9974], ["Ga", 0.3384, 0.6758, 0.0006], ["Ga", 0.336, 0.1651, 0.9967], ["Ga", 0.5127, 0.5011, 0.0008], ["Ga", 0.6657, 0.8361, 0.9967], ["Ga", 0.5003, 0.0057, 0.0011], ["Ga", 0.6657, 0.3563, 0.0008], ["Ga", 0.8109, 0.6497, 0.9987], ["Ga", 0.829, 0.1792, 0.995], ["N", 0.1662, 0.6683, 0.0133], ["N", 0.3285, 0.9988, 0.0138], ["N", 0.1665, 0.1655, 0.0117], ["N", 0.3415, 0.5063, 0.0121], ["N", 0.5061, 0.8408, 0.0132], ["N", 0.4895, 0.3271, 0.015], ["N", 0.6661, 0.6779, 0.0148], ["N", 0.829, 0.0077, 0.0108], ["N", 0.6666, 0.1806, 0.0122], ["N", 0.8416, 0.5048, 0.0143], ["N", 0.9885, 0.8277, 0.0111], ["N", 0.005, 0.3341, 0.0114], ["Ga", 0.1661, 0.6663, 0.0539], ["Ga", 0.3331, 0.0007, 0.0539], ["Ga", 0.1687, 0.1682, 0.0536], ["Ga", 0.3348, 0.5009, 0.0532], ["Ga", 0.5015, 0.8342, 0.0537], ["Ga", 0.4982, 0.3316, 0.0548], ["Ga", 0.6667, 0.6687, 0.0545], ["Ga", 0.8304, 0.001, 0.0532], ["Ga", 0.6673, 0.1693, 0.0532], ["Ga", 0.835, 0.5005, 0.0544], ["Ga", 0.9979, 0.8311, 0.0537], ["Ga", 0.0005, 0.3329, 0.0525], ["N", 0.0, 0.5, 0.0674], ["N", 0.1667, 0.8333, 0.0674], ["N", 0.0, 0.0, 0.0674], ["N", 0.1667, 0.3333, 0.0674], ["N", 0.3333, 0.6667, 0.0674], ["N", 0.3333, 0.1667, 0.0674], ["N", 0.5, 0.5, 0.0674], ["N", 0.6667, 0.8333, 0.0674], ["N", 0.5, 0.0, 0.0674], ["N", 0.6667, 0.3333, 0.0674], ["N", 0.8333, 0.6667, 0.0674], ["N", 0.8333, 0.1667, 0.0674], ["Ga", 0.0, 0.5, 0.1082], ["Ga", 0.1667, 0.8333, 0.1082], ["Ga", 0.0, 0.0, 0.1082], ["Ga", 0.1667, 0.3333, 0.1082], ["Ga", 0.3333, 0.6667, 0.1082], ["Ga", 0.3333, 0.1667, 0.1082], ["Ga", 0.5, 0.5, 0.1082], ["Ga", 0.6667, 0.8333, 0.1082], ["Ga", 0.5, 0.0, 0.1082], ["Ga", 0.6667, 0.3333, 0.1082], ["Ga", 0.8333, 0.6667, 0.1082], ["Ga", 0.8333, 0.1667, 0.1082], ["N", 0.1667, 0.6667, 0.1215], ["N", 0.3333, 1.0, 0.1215], ["N", 0.1667, 0.1667, 0.1215], ["N", 0.3333, 0.5, 0.1215], ["N", 0.5, 0.8333, 0.1215], ["N", 0.5, 0.3333, 0.1215], ["N", 0.6667, 0.6667, 0.1215], ["N", 0.8333, 1.0, 0.1215], ["N", 0.6667, 0.1667, 0.1215], ["N", 0.8333, 0.5, 0.1215], ["N", 0.0, 0.8333, 0.1215], ["N", 1.0, 0.3333, 0.1215], ["Ga", 0.1667, 0.6667, 0.1623], ["Ga", 0.3333, 1.0, 0.1623], ["Ga", 0.1667, 0.1667, 0.1623], ["Ga", 0.3333, 0.5, 0.1623], ["Ga", 0.5, 0.8333, 0.1623], ["Ga", 0.5, 0.3333, 0.1623], ["Ga", 0.6667, 0.6667, 0.1623], ["Ga", 0.8333, 1.0, 0.1623], ["Ga", 0.6667, 0.1667, 0.1623], ["Ga", 0.8333, 0.5, 0.1623], ["Ga", 0.0, 0.8333, 0.1623], ["Ga", 1.0, 0.3333, 0.1623], ["N", 0.0, 0.5, 0.1756], ["N", 0.1667, 0.8333, 0.1756], ["N", 0.0, 0.0, 0.1756], ["N", 0.1667, 0.3333, 0.1756], ["N", 0.3333, 0.6667, 0.1756], ["N", 0.3333, 0.1667, 0.1756], ["N", 0.5, 0.5, 0.1756], ["N", 0.6667, 0.8333, 0.1756], ["N", 0.5, 0.0, 0.1756], ["N", 0.6667, 0.3333, 0.1756], ["N", 0.8333, 0.6667, 0.1756], ["N", 0.8333, 0.1667, 0.1756], ["Ga", 0.0, 0.5, 0.2164], ["Ga", 0.1667, 0.8333, 0.2164], ["Ga", 0.0, 0.0, 0.2164], ["Ga", 0.1667, 0.3333, 0.2164], ["Ga", 0.3333, 0.6667, 0.2164], ["Ga", 0.3333, 0.1667, 0.2164], ["Ga", 0.5, 0.5, 0.2164], ["Ga", 0.6667, 0.8333, 0.2164], ["Ga", 0.5, 0.0, 0.2164], ["Ga", 0.6667, 0.3333, 0.2164], ["Ga", 0.8333, 0.6667, 0.2164], ["Ga", 0.8333, 0.1667, 0.2164], ["N", 0.1667, 0.6667, 0.2297], ["N", 0.3333, 1.0, 0.2297], ["N", 0.1667, 0.1667, 0.2297], ["N", 0.3333, 0.5, 0.2297], ["N", 0.5, 0.8333, 0.2297], ["N", 0.5, 0.3333, 0.2297], ["N", 0.6667, 0.6667, 0.2297], ["N", 0.8333, 1.0, 0.2297], ["N", 0.6667, 0.1667, 0.2297], ["N", 0.8333, 0.5, 0.2297], ["N", 0.0, 0.8333, 0.2297], ["N", 1.0, 0.3333, 0.2297], ["H", 0.3333, 1.0, 0.251], ["H", 0.1667, 0.1667, 0.251], ["H", 0.3333, 0.5, 0.251], ["H", 0.5, 0.8333, 0.251], ["H", 0.6667, 0.6667, 0.251], ["H", 0.6667, 0.1667, 0.251], ["H", 0.8333, 0.5, 0.251], ["H", 0.0, 0.8333, 0.251], ["H", 1.0, 0.3333, 0.251], ["O", 0.1765, 0.3301, 0.6255], ["O", 0.1914, 0.4649, 0.6839], ["O", 0.2712, 0.6625, 0.7463], ["O", 0.3888, 0.4488, 0.7273], ["N", 0.6013, 0.7587, 0.8563], ["Al", 0.8129, 0.4913, 0.6362], ["O", 0.6916, 0.4839, 0.6632], ["O", 0.2899, 0.874, 0.6893], ["O", 0.766, 0.3546, 0.915], ["O", 0.8421, 0.4741, 0.8117], ["O", 0.0506, 0.8808, 0.6692], ["Al", 0.9752, 0.9423, 0.7403], ["N", 0.9947, 0.9818, 0.6227], ["O", 0.0715, 0.0769, 0.7657], ["Al", 0.7051, 0.3722, 0.6899], ["O", 0.1949, 0.3243, 0.7906], ["Er", 0.6588, 0.1551, 0.6469], ["Al", 0.7451, 0.8169, 0.7637], ["Er", 0.8166, 0.0222, 0.9322], ["O", 0.3968, 0.5353, 0.9153], ["Al", 0.4963, 0.3166, 0.6489], ["O", 0.0381, 0.1878, 0.8353], ["O", 0.6709, 0.0787, 0.8291], ["O", 0.4937, 0.0087, 0.9636], ["N", 0.7367, 0.6374, 0.9015], ["O", 0.0202, 0.6457, 0.8621], ["O", 0.4868, 0.1352, 0.8576], ["O", 0.2672, 0.8816, 0.785], ["Al", 0.8499, 0.3836, 0.7815], ["Er", 0.2155, 0.3027, 0.7044], ["O", 0.7156, 0.4153, 0.8624], ["O", 0.1298, 0.968, 0.724], ["Er", 0.3148, 0.2981, 0.9234], ["Al", 0.1807, 0.7445, 0.8771], ["O", 0.5031, 0.0395, 0.9087], ["Er", 0.5807, 0.366, 0.8121], ["Er", 0.0946, 0.4122, 0.817], ["O", 0.6827, 0.8232, 0.9572], ["O", 0.5851, 0.6487, 0.674], ["Al", 0.8747, 0.6038, 0.7356], ["O", 0.8428, 0.1605, 0.6247], ["O", 0.6659, 0.3347, 0.6219], ["O", 0.691, 0.0229, 0.6763], ["Er", 0.3859, 0.6421, 0.8756], ["Er", 0.2077, 0.5221, 0.9383], ["N", 0.017, 0.0156, 0.935], ["O", 0.7519, 0.8908, 0.7973], ["O", 0.2186, 0.9084, 0.8964], ["Er", 0.5678, 0.2007, 0.94], ["Er", 0.2673, 0.2717, 0.837], ["Er", 0.0658, 0.979, 0.8913], ["Al", 0.0027, 0.8283, 0.6347], ["Al", 0.1567, 0.0079, 0.952], ["Al", 0.1202, 0.845, 0.6987], ["O", 0.0296, 0.36, 0.9164], ["Er", 0.7056, 0.1967, 0.8684], ["O", 0.1582, 0.8548, 0.9615], ["O", 0.9365, 0.5054, 0.7546], ["O", 0.5301, 0.4058, 0.7717], ["Al", 0.7363, 0.7394, 0.8728], ["O", 0.6644, 0.269, 0.7775], ["N", 0.8467, 0.7519, 0.7447], ["Al", 0.6695, 0.6381, 0.6422], ["O", 0.9263, 0.3575, 0.8525], ["O", 0.232, 0.4529, 0.854], ["O", 0.2441, 0.6797, 0.905], ["Al", 0.3202, 0.755, 0.7775], ["N", 0.8011, 0.185, 0.9561], ["O", 0.3321, 0.7034, 0.963], ["O", 0.959, 0.48, 0.6239], ["Al", 0.0443, 0.225, 0.7686], ["Er", 0.172, 0.1474, 0.6449], ["Er", 0.3686, 0.529, 0.6526], ["O", 0.0585, 0.2964, 0.7336], ["O", 0.8953, 0.8831, 0.8626], ["Er", 0.4761, 0.0526, 0.7081], ["O", 0.3683, 0.1657, 0.8095], ["Er", 0.0179, 0.3593, 0.6515], ["N", 0.3344, 0.154, 0.9562], ["O", 0.5713, 0.6852, 0.7616], ["N", 0.6572, 0.5034, 0.9728], ["Er", 0.8366, 0.1547, 0.7081], ["O", 0.4972, 0.8801, 0.7895], ["N", 0.3133, 0.6555, 0.6277], ["O", 0.8268, 0.9809, 0.7424], ["O", 0.0061, 0.4937, 0.9602], ["O", 0.8263, 0.095, 0.8857], ["N", 0.8497, 0.3373, 0.6808], ["Er", 0.6012, 0.5933, 0.7177], ["Er", 0.6066, 0.6101, 0.9367], ["Er", 0.4313, 0.9874, 0.8214], ["O", 0.6588, 0.1048, 0.7334], ["Er", 0.3851, 0.484, 0.7715], ["O", 0.3643, 0.1884, 0.624], ["Al", 0.6951, 0.4554, 0.8979], ["O", 0.0184, 0.6705, 0.711], ["N", 0.9164, 0.2614, 0.7856], ["Er", 0.3163, 0.8362, 0.6446], ["Er", 0.7017, 0.0702, 0.7763], ["O", 0.4954, 0.9904, 0.6229], ["N", 0.8387, 0.6638, 0.6253], ["Er", 0.8225, 0.9812, 0.6478], ["O", 0.6748, 0.7943, 0.6249], ["Al", 0.8968, 0.3524, 0.9375], ["Al", 0.3928, 0.9931, 0.8796], ["Er", 0.1012, 0.5302, 0.7226], ["Er", 0.8253, 0.0063, 0.8381], ["N", 0.5403, 0.2128, 0.6761], ["Al", 0.5848, 0.3179, 0.7494], ["O", 0.5184, 0.4903, 0.6252], ["O", 0.5321, 0.3617, 0.9162], ["Er", 0.5362, 0.7199, 0.8127], ["O", 0.4698, 0.4791, 0.819], ["N", 0.3458, 0.8367, 0.857], ["O", 0.0126, 0.1611, 0.6752], ["O", 0.2278, 0.3623, 0.9604], ["N", 0.6968, 0.4532, 0.7232], ["O", 0.3031, 0.615, 0.8003], ["Al", 0.8878, 0.4947, 0.8476], ["O", 0.1517, 0.829, 0.6207], ["Er", 0.3325, 0.8631, 0.9378], ["Er", 0.2635, 0.0604, 0.7699], ["Er", 0.0468, 0.2795, 0.878], ["O", 0.3527, 0.3225, 0.6692], ["O", 0.4303, 0.1598, 0.7402], ["N", 0.2052, 0.1991, 0.8827]]}, "definitions": "The barrier for holes is the channel's valence edge less the insulator's, and that for electrons is the insulator's conduction edge less the channel's. By our own rule, the glass's valence edge passes over one filled level for every 20 anions, which in oxides usually puts it 0.2 to 0.7 eV under the highest, and with nitrogen can put it further. Its conduction edge passes over up to as many empty levels that are spread over fewer than ten atoms.", "run_times": ["r²SCAN and HSE06 on the channel's crystal in our DFT code (4 atoms): 11 s on 16 vCPUs (Intel Xeon).", "melt, quench and vibrations of the glass with PET-MAD, 6 runs (111 atoms): 1,157 to 2,436 s each on 4 vCPUs (AMD EPYC, Intel Xeon).", "r²SCAN relaxation of the glass in our DFT code, 6 runs (111 atoms): 177 to 427 s each on 16 vCPUs (AMD EPYC, Intel Xeon).", "levels of the glass in our DFT code, once with HSE06 and twice with dielectric-dependent PBE0, 6 runs (111 atoms): 336 to 546 s each on 16 vCPUs (Intel Xeon).", "melt and quench of the insulator on the channel with PET-MAD, 10 runs (294 atoms): 498 to 1,694 s each on 16 vCPUs (AMD EPYC, Intel Xeon).", "r²SCAN relaxation of the stack in our DFT code, 10 runs (384 atoms): 398 to 1,455 s each on 16 vCPUs (Intel Xeon)."]}